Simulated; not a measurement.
{"formula": "ZnPo", "space_group": "F-43m", "property": "phonon spectrum", "method": {"name": "harmonic phonons by finite displacements in r²SCAN+rVV10", "program": "The DFT code for the forces and phonopy 4.13 for the interpolation, with our own scripts for the force constants and sums", "known_error": "In our tests of r²SCAN on insulators without moments, the highest optical frequency at Γ, without any longitudinal shift, was typically 1.3% from the measured one (91 crystals) and the entropy at 298 K 1.2% (62), with nine in ten within about 6 and 4%, but one soft polar mode was 30% too low."}, "notes": ["The force constants are from frozen waves at 6 distinct wavevectors, on a superlattice that is at least 12 Å across.", "The band gap in r²SCAN+rVV10 is too small for Born charges, so the LO–TO splitting is left out near Γ, and the top of each band of modes may be too low. So may the highest frequency, and any gap between the bands may be too wide or not be real.", "The sums over the modes are given whether or not the crystal survives to each temperature, and leave out anharmonicity and thermal expansion.", "An instability between the calculated wavevectors could be missed, as could a weak one to a uniform strain.", "The Debye temperature is that of a Debye spectrum with the same mean frequency, and can lie far from the usual one, which rests on the sound waves.", "The dispersion's lines are in the reciprocal axes of the conventional cell, and run from Γ up to the wave that doubles the primitive cell. A point with * is interpolated, which is least sure for the lowest branches, and can make a real mode imaginary. Without the LO–TO splitting, its longitudinal modes may be too low at ζ = 0, and any interpolated point is less sure.", "The vibrations are calculated without spin–orbit coupling, which can shift them with such heavy atoms.", "The remaining notes are on the crystal's structure and ground state.", "Nearly all the compounds of Po from which the hull is built are copies of like elements' compounds, so a missing competing phase is likelier than usual.", "Without spin–orbit coupling, the gap in r²SCAN+rVV10 of a compound of Pb, Bi or Po can be far wider than the real one, as it is in PbTe and Bi₂Te₃.", "With spin–orbit coupling a gap in r²SCAN+rVV10 is usually too narrow, so it needn't be nearer the real one than the gap without."], "caution": "Some of these results are doubtful; see the notes after them.", "values": {"has_imaginary_modes": false, "highest_frequency_cm-1": 180, "optical_frequencies_at_gamma_cm-1": [162, 162, 162], "frequencies_at_zone_boundary_cm-1": {"L": [30, 30, 103, 158, 158, 165], "X": [36, 36, 106, 153, 153, 173]}, "dispersion_cm-1": {"(ζ, 0, 0)": {"ζ = 0": [0, 0, 0, 162, 162, 162], "ζ = 1/4*": [22, 22, 39, 159, 159, 169], "ζ = 1/2": [35, 35, 72, 154, 154, 179], "ζ = 3/4*": [38, 38, 95, 152, 152, 178], "ζ = 1": [36, 36, 106, 153, 153, 173]}, "(ζ, ζ, 0)": {"ζ = 0": [0, 0, 0, 162, 162, 162], "ζ = 1/4*": [26, 32, 53, 158, 163, 166], "ζ = 1/2": [36, 52, 86, 154, 155, 167], "ζ = 3/4*": [40, 50, 99, 151, 155, 165], "ζ = 1": [36, 36, 106, 153, 153, 173]}, "(ζ, ζ, ζ)": {"ζ = 0": [0, 0, 0, 162, 162, 162], "ζ = 1/8*": [18, 18, 35, 162, 162, 163], "ζ = 1/4*": [29, 29, 67, 161, 161, 165], "ζ = 3/8*": [31, 31, 93, 159, 159, 166], "ζ = 1/2": [30, 30, 103, 158, 158, 165]}}, "density_of_states": {"bin_width_cm-1": 10, "percent_of_modes": [0, 0, 2, 15, 13, 4, 1, 2, 3, 9, 1, 0, 0, 0, 0, 32, 14, 3, 0]}, "mean_frequency_cm-1": 108, "mean_frequency_by_element_cm-1": {"Zn": 133, "Po": 82}, "debye_temperature_of_the_mean_frequency_K": 206, "widest_gap_cm-1": 45, "branch_groups": [{"branches": 3, "range_cm-1": [0, 106], "kinetic_energy_percent": {"Po": 76, "Zn": 24}}, {"branches": 3, "range_cm-1": [151, 180], "kinetic_energy_percent": {"Zn": 76, "Po": 24}}], "zero_point_energy_meV_per_atom": 20.0, "vibrational_free_energy_meV_per_atom": {"50 K": 18, "100 K": 10, "200 K": -21, "298 K": -63, "600 K": -237, "1000 K": -528}, "vibrational_entropy_J_per_K_mol_atoms": {"50 K": 9.8, "100 K": 21.3, "200 K": 36.5, "298 K": 46.1, "600 K": 63.2, "1000 K": 75.9}, "isochoric_heat_capacity_J_per_K_mol_atoms": {"50 K": 12.7, "100 K": 19.9, "200 K": 23.5, "298 K": 24.3, "600 K": 24.8, "1000 K": 24.9}, "isochoric_specific_heat_at_298_K_J_per_g_K": 0.177, "mean_on_site_force_constant_N_per_m": {"Zn": 78, "Po": 111}, "rms_displacement_along_one_axis_at_298_K_Å": {"Zn": 0.14, "Po": 0.117}, "rms_displacement_along_one_axis_at_0_K_Å": {"Zn": 0.052, "Po": 0.037}}, "structure": {"cell": {"a": 6.288}, "sites": [["Zn", "4a", 0, 0, 0], ["Po", "4c", 0.25, 0.25, 0.25]], "relaxed_in": "r²SCAN+rVV10", "starting_structure": "a measured one from the Crystallography Open Database"}, "ground_state": {"method": "r²SCAN+rVV10", "program": "dft", "energy_above_hull_meV_per_atom": 0, "magnetic_order": "none"}, "notes_on_the_results": {"notes": ["With so small a gap the electrons are smeared by 0.15 eV, as a metal's are, which can put some of them across it.", "The zone's boundary is listed only where a wave doubles the cell. The softest mode there has 73% of its kinetic energy on Po and 27% on Zn, and moves the atoms mostly across the wavevector."]}, "run_times": {"this_property": ["r²SCAN+rVV10 single point (2 atoms, 16×16×16 k-mesh): 16 s on 4 vCPUs (AMD EPYC).", "r²SCAN+rVV10 single point, 9 runs: from 40 s (2 atoms, 16×16×16 k-mesh) to 2.5 min (8 atoms, 1,024 k-points) on 16 vCPUs (AMD EPYC), summing to 14 min.", "phonopy, phonon spectrum and thermal properties from given force constants (2 atoms): 2 s on 4 vCPUs (AMD EPYC).", "phonopy, phonon density of states from given force constants (2 atoms): 2 s on 4 vCPUs (AMD EPYC).", "phonopy, phonon dispersion from given force constants (2 atoms): 2 s on 4 vCPUs (AMD EPYC).", "Together these used 3.8 vCPU-hours."]}}